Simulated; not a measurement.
{"formula": "Ca4HgSn2", "space_group": "R-3m", "property": "Mössbauer parameters", "of": {"nucleus": "119Sn"}, "method": {"name": "r²SCAN", "program": "dft", "known_error": "These runs use's own PAW data, which differ from the ground state's."}, "notes": ["The parameters are for atoms at rest. Velocities are for the γ ray of 23.87 keV. The splitting has the sign of eQVzz, for the excited level's tabulated quadrupole moment Q of −132 mb (Stone, IAEA, INDC(NDS)-0833, 2021).", "The isomer shift is against CaSnO₃ or SnO₂, from the density at the nucleus by a straight line that is fitted to the measured shifts of 27 sites. How well it ranks similar crystals hasn't been tested.", "Spin–orbit coupling is left out, which can move the gradients at and beside Hg and Sn. In our tests it moved some heavy elements' by next to nothing, and Bi's in Bi₂Se₃ by over half."], "caution": "The crystal's structure or ground state is in some doubt; see the notes after the results.", "values": {"sites": {"Sn": {"isomer_shift_mm_per_s": 1.85, "quadrupole_splitting_mm_per_s": -0.11, "Vzz_1e21_V_per_m2": 1.3, "asymmetry": 0, "Vzz_axis": "along c (towards a neighbouring Ca)"}}}, "structure": {"cell": {"a": 5.375, "c": 26.299}, "sites": [["Ca", "6c", 0, 0, 0.1245], ["Ca", "6c", 0, 0, 0.3748], ["Hg", "3a", 0, 0, 0], ["Sn", "6c", 0, 0, 0.2481]], "relaxed_in": "r²SCAN", "starting_structure": "a calculated one from the Alexandria database"}, "ground_state": {"method": "r²SCAN", "program": "dft", "energy_above_hull_meV_per_atom": 8, "magnetic_order": "none"}, "notes_on_the_results": {"notes": ["By Löwdin's projections in the DFT code, Sn's valence shell holds 1.48 s and 3.79 p electrons, of which the p orbital along the axis of Vzz holds 1.25 electrons, and the two across it 1.27 each on average. These counts move charge from anions to cations, so they compare only between sites with like neighbours, and to about 0.03 electron. In our tests an imbalance of under 0.2 electron followed the gradient poorly. In a few test crystals an s electron was worth about +3.6 mm/s of shift, and a p electron −0.4.", "The remaining notes are on the crystal's structure and ground state.", "The ground state's bands, in r²SCAN, touch or overlap only slightly, and that functional can close a real gap."]}, "run_times": {"this_property": ["r²SCAN single point with electric field gradients (7 atoms, 2,048 k-points): 2.6 min on 4 vCPUs (Intel Xeon).", "r²SCAN single point with electric field gradients on a coarser k-mesh as a check (7 atoms, 864 k-points): 72 s on 4 vCPUs (Intel Xeon).", "r²SCAN single point (7 atoms, 500 k-points): 22 s on 4 vCPUs (Intel Xeon).", "Together these used 17 vCPU-minutes."]}}